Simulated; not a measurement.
{"formula": "Ba(OH)I", "space_group": "Pnma", "property": "point defect", "of": {"defect": "Ba vacancy"}, "method": {"name": "r²SCAN+rVV10 supercell at one k-point, searched from several starting structures in PBEsol, corrected for its size, and set against HSE06's band edges", "program": "VASP 6.6.1, with our DFT code for the band edges and the permittivity, and pydefect 0.10.1 for the correction"}, "notes": ["Charges from +2 to −2 were calculated, in a supercell of 64 atoms whose images lie 12.0 Å apart. There, at one mean-value k-point, away from Γ, VASP relaxed 28 defect structures with PBEsol, and then, with r²SCAN+rVV10, the best at each charge that the defect held. A relaxation stops, often at its first step in the second functional, once it is predicted to gain under 4 meV more in the first or 8 meV in the second, and that gain is counted. One that runs out of steps may have up to 50 meV left. The size correction (after Kumagai and Oba) uses a static permittivity of 7.2 to 9.9 by axis.", "The remaining notes are on the crystal's structure and ground state.", "The gap in r²SCAN+rVV10 is typically 20 to 30% too narrow, by our tests.", "With spin–orbit coupling a gap in r²SCAN+rVV10 is usually too narrow, so it needn't be nearer the real one than the gap without."], "caution": "Some of these results are doubtful; see the notes after them.", "values": {"stable_charges": null, "transition_levels": null, "formation_energy_with_fermi_level_at_valence_band_top_eV": null, "formation_energy_with_fermi_level_in_mid_gap_eV": null}, "structure": {"cell": {"a": 7.981, "b": 4.481, "c": 11.002}, "sites": [["Ba", "4c", 0.1884, 0.25, 0.0813], ["O", "4c", 0.3676, 0.25, 0.4646], ["H", "4c", 0.285, 0.25, 0.4005], ["I", "4c", 0.4695, 0.25, 0.8195]], "relaxed_in": "r²SCAN+rVV10", "starting_structure": "a calculated one from the Materials Project"}, "ground_state": {"method": "r²SCAN+rVV10", "program": "our DFT code", "energy_above_hull_meV_per_atom": 0, "magnetic_order": "none"}, "notes_on_the_results": {"notes": ["The band edges are HSE06's, by our DFT code, 5.3 eV apart. Aligned by the mean electrostatic potential, HSE06's valence-band top lies 0.43 eV below r²SCAN+rVV10's, and its conduction-band bottom 0.15 eV above r²SCAN+rVV10's, whose gap is 4.70 eV with the supercell's settings. These values leave out spin–orbit coupling, which narrows the ground state's gap by 0.28 eV. Unless it is said below, a deep level stays put while those edges move, so its depth changes by that edge's shift.", "The defect's levels aren't settled, since at a charge of −2 a run didn't finish or didn't settle, and at a charge of 0 the whole cell rearranged. Started from the same rearrangement, the perfect supercell gains nothing that matters in PBEsol, so the rearrangement is the defect's own, and reaches too far for this cell.", "The study goes on without counting those runs of the defect, so none of the numbers below is settled. That leaves no calculated state at a charge of −2, though one there may be stable. It may lie far lower, so any formation energy below may be far too high, and any charge beyond those that were calculated is a guess. As the Fermi level rises through the gap, the defect's charge goes from +2 to +1, then 0. (+2/+1) lies 0.87 eV above the valence-band top and 4.40 eV below the conduction-band bottom. (+1/0) lies 1.05 eV above the valence-band top and 4.22 eV below the conduction-band bottom.", "At a charge of 0, one I atom nearby moves 2.6 Å towards the site, and then has 2 O at 2.22 Å and 2 H at 2.66 Å. At a charge of +1, with one unpaired electron and 82% of the atoms' spin on one I and one O, one I atom nearby moves 2.8 Å, into the empty site, and then has 3 O at 2.15 to 2.60 Å and 2 H at 2.58 Å. At a charge of +2, one I atom nearby moves 3.1 Å, into the empty site, and then has 3 O at 2.05 to 2.14 Å and 1 H at 2.42 Å.", "Formation energy, not settled: 3.79 eV with the Fermi level in mid-gap (1.87 eV at the valence-band top and 3.79 eV at the conduction-band bottom), under the conditions of growth that favour the defect most, with a chemical potential, counted from the element at 0 K, of −4.71 eV for Ba, in equilibrium with I₂ gas at 1000 K and 1 bar and solid Ba(OH)₂ from the Materials Project. Under the conditions that favour it least, it costs 1.83 eV more.", "At a charge of +1 the defect can capture an electron from the conduction-band bottom, which frees 4.22 eV. Its luminescence isn't settled, since its levels aren't, so these numbers are only for information. The atoms then rearrange, by 8.2 amu^½ Å in mass-weighted distance, and give 1.40 eV to phonons, so the emission peaks at 2.82 eV. Of that relaxation, 0.30 eV is the correction for the cell's size, mostly for the ions' polarisation beyond it. The motion and its forces are only those within the cell. An atom moves by 1.5 Å or more, so that distance is too long if a like site lies nearer. By the forces that set off that motion, the phonons' mean energy is 41 meV, and so the Huang–Rhys factor is 34. That makes the band 0.57 eV wide at half its height in the cold, and 0.70 eV at 300 K. The two states' parabolas cross 1.4 eV up, which is the classical barrier to capture without light. Any error in HSE06's gap passes into these energies.", "At a charge of +2, +1, 0 and −2 at least one starting structure didn't settle, or rearranged the whole cell, and is left out. At a charge of 0 or above, the vacancy's holes can bond the anions around it in many ways. So further starting structures brought those anions together, or moved one towards the empty site. The most promising new structures, if any, were also relaxed in r²SCAN+rVV10, and count where it finds them clearly lower. A still lower one isn't ruled out.", "At a charge of +1 and +2 it has in effect become I on Ba's site beside a vacancy of I. No barrier to that change was calculated, so a plain vacancy may persist, with other levels. Only the nearest neighbours are listed, so longer bonds may be left out."], "on_the_method": {"known_error": "This sort of defect wasn't checked systematically, but donors' levels deeper than 0.1 eV were 0.4 eV from measured ones on average, and anion vacancies' 0.6 eV; formation energies were 0.5 eV off for Schottky and Frenkel pairs, nearly all in halides, and a like calculation of neutral oxygen vacancies was 0.8 eV off."}}, "run_times": {"this_property": ["Our DFT code, r²SCAN single point, 2 runs (16 atoms): 10 s (30 k-points) and 23 s (108 k-points) on 4 vCPUs (AMD EPYC).", "Our DFT code, r²SCAN single point with band energies (16 atoms, 30 k-points, bands at 66 k-points): 23 s on 16 vCPUs (Intel Xeon).", "Our DFT code, r²SCAN single point with band energies, 2 runs (16 atoms, 30 k-points): 13 s (bands at 6 k-points) and 14 s (bands at 9 k-points) on 4 vCPUs (AMD EPYC).", "Our DFT code, HSE06 single point with band energies (16 atoms, 20 k-points, bands at 2 k-points): 66 s on 16 vCPUs (AMD EPYC).", "Our DFT code, r²SCAN single point with band energies (16 atoms, 72 k-points, bands at 4 k-points): 18 s on 4 vCPUs (Intel Xeon).", "Our DFT code, r²SCAN DFPT Γ-point phonons, permittivity and Born charges with their ground state (16 atoms, 30 k-points, further k-points of its own for the field's response): 44 s on 16 vCPUs (AMD EPYC).", "pydefect, finite-size charge corrections, 19 runs: 2 to 3 s each on 4 vCPUs (AMD EPYC), summing to 45 s.", "Its runs, timed or not, include those on the perfect crystal, and any on an element, but not those behind its hull of competing phases."]}}